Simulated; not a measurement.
{"formula": "CuGa3As2Se2", "space_group": "P-4m2", "property": "electronic permittivity and Born charges", "method": {"name": "HSE06 perturbation theory, with the ions held, on the structure from r²SCAN", "program": "dft", "known_error": "In our tests of HSE06 on 19 crystals without moments, the electronic permittivity was typically 2% from the measured one, and at worst 35% too low."}, "notes": ["The structure's stability wasn't tested in HSE06.", "The remaining notes are on the crystal's structure and ground state.", "r²SCAN puts Cu's and Ag's filled d levels too high, so such a compound's gap is typically 0.6 to 1.1 eV too narrow, and can close."], "caution": "Some of these results are doubtful; see the notes after them.", "structure": {"cell": {"a": 3.976, "c": 11.281}, "sites": [["Cu", "1a", 0, 0, 0], ["Ga", "1d", 0, 0, 0.5], ["Ga", "2f", 0.5, 0.5, 0.2484], ["As", "2g", 0, 0.5, 0.3737], ["Se", "2g", 0, 0.5, 0.8801]], "relaxed_in": "r²SCAN", "starting_structure": "a calculated one, made by putting other elements into a structure from the Materials Project or the Crystallography Open Database and relaxing it with the learned potential PET-OMat"}, "values": {"electronic_permittivity": null, "refractive_index": null, "principal_refractive_indices": null, "birefringence": null, "reflectance_below_the_gap": null, "electronic_polarisability_Å3_per_formula_unit": null, "electronic_permittivity_tensor": null, "born_charges_e": null}, "ground_state": {"method": "r²SCAN", "program": "dft", "energy_above_hull_meV_per_atom": 9, "magnetic_order": "none"}, "notes_on_the_results": {"notes": ["The numbers that follow are only as calculated, and are too unsure to count as results. The response to a field didn't converge with the k-points of our usual mesh, and no finer one was run.", "Electronic permittivity ε∞, with the ions held: 8.74 in the plane of a and b and 8.60 along c, with a mean of 8.69. Well below the gap and above the vibrations, the mean gives a refractive index of 2.949, and the birefringence is 0.025, with the lower index for a field along c.", "Born charges in e, as means over directions: Cu +1.00, Ga1 +1.98, Ga2 +2.47, As −2.01, Se −1.95 (principal values −2.69, −1.81 and −1.35).", "Where the gap without exact exchange is narrow or closed, as it is here, HSE06's electronic permittivity can be far off."]}, "run_times": {"this_property": ["HSE06 single point (8 atoms, 50 k-points): 41 s on 16 vCPUs (AMD EPYC).", "HSE06 DFPT permittivity and Born charges with their ground state (8 atoms, 50 k-points): 6.8 min on 16 vCPUs (AMD EPYC).", "Together these used 2.0 vCPU-hours."]}}